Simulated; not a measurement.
{"formula": "LuNbO4", "space_group": "I4_1/a", "property": "point defect", "of": {"defect": "N on O's site"}, "method": {"name": "HSE06 supercell at one k-point, with the atoms held where r²SCAN left them after a search in PBEsol, and corrected for its size", "program": "VASP 6.6.1, with our DFT code for the band gap and the permittivities, and pydefect 0.10.1 for the correction"}, "notes": ["Charges from +3 to −1 were calculated, in a supercell of 60 atoms whose images lie 9.8 Å apart. There, at one mean-value k-point, away from Γ, VASP relaxed 16 defect structures with PBEsol, and then, with r²SCAN, the best at each charge that the defect held. A relaxation stops, often at its first step in the second functional, once it is predicted to gain under 4 meV more in the first or 8 meV in the second, and that gain is counted. One that runs out of steps may have up to 50 meV left. The size correction (after Kumagai and Oba) uses a static permittivity of 15 to 23 by axis.", "Only the nearest neighbours are listed, so longer bonds may be left out.", "In such a compound of Nb, HSE06's gap may be too wide as well as too narrow, and the levels' depths err with it.", "The remaining notes are on the crystal's structure and ground state.", "In a wide-gap oxide of Ti, V, Nb, Ta, Mo or W, the gap in r²SCAN is typically 0 to 15% below the measured edge of absorption, by our tests."], "caution": "Some of these results are doubtful; see the notes after them.", "values": {"host_band_gap_eV": 5.35, "stable_charges": [3, 2, -1], "further_charges_may_be_stable": true, "transition_levels": [{"charges": "+3/+2", "above_valence_band_eV": 1.02, "below_conduction_band_eV": 4.33}, {"charges": "+2/-1", "above_valence_band_eV": 1.98, "below_conduction_band_eV": 3.37}]}, "structure": {"origin_choice": 2, "cell": {"a": 5.134, "c": 10.816}, "sites": [["Lu", "4a", 0, 0.25, 0.125], ["Nb", "4b", 0, 0.25, 0.625], ["O", "16f", 0.1828, 0.0024, 0.2845]], "relaxed_in": "r²SCAN", "starting_structure": "a guess, made by putting other elements into another crystal's structure, and relaxing or resizing it with learned potentials"}, "ground_state": {"method": "r²SCAN", "program": "our DFT code", "energy_above_hull_meV_per_atom": 0, "magnetic_order": "none"}, "notes_on_the_results": {"notes": ["VASP then ran HSE06 on five of the defect's structures and on the perfect cell, with the atoms held. Those are the states that were stable in r²SCAN or might become so, and the hybrid hasn't tested any other charge. The valence-band top is the perfect cell's highest level, moved by r²SCAN's step from its k-point to the true top, and the gap of 5.4 eV is HSE06's by our DFT code.", "As the Fermi level rises through the gap, the defect's charge goes from +3 to +2, then −1. (+3/+2) lies 1.02 eV above the valence-band top and 4.33 eV below the conduction-band bottom. (+2/−1) lies 1.98 eV above the valence-band top and 3.37 eV below the conduction-band bottom. It takes more than one electron at once (negative U), and there the charge +1 lies 0.01 eV higher and 0 lies 0.20 eV higher.", "Counting from the valence-band top, the study from r²SCAN's energies, in the same gap, has (+3/+2) at 1.02 eV; (+2/−1) at 1.89 eV.", "At a charge of −1, it has 1 Nb at 1.88 Å and 2 Lu at 2.30 to 2.32 Å, where O had 1 Nb at 1.88 Å and 2 Lu at 2.29 to 2.34 Å. At a charge of +2, with one unpaired electron and 67% of the atoms' spin on one N, it has 1 O at 1.38 Å and 1 Lu at 2.28 Å, where O had 1 Nb at 1.88 Å and 2 Lu at 2.29 to 2.34 Å (of which 1 Lu is now 3.39 Å away and 1 Nb is now 2.10 Å away), and lies 1.1 Å off the site. At a charge of +3, it has 1 O at 1.27 Å and 1 Lu at 2.37 Å, where O had 1 Nb at 1.88 Å and 2 Lu at 2.29 to 2.34 Å (of which 1 Lu is now 3.52 Å away and 1 Nb is now 2.12 Å away), and lies 1.3 Å off the site.", "At a charge of +3, HSE06 leaves a force of 1.5 eV/Å, net of any in the perfect cell, on an atom, so that state might gain up to some tenths of an eV by relaxing.", "Another form of this crystal is 2 meV per atom lower, so this one may be unstable to a distortion that this supercell can't hold."], "on_the_method": {"known_error": "Only two deep acceptors' levels were checked, which were 0.06 and 0.13 eV deeper than measured."}}, "run_times": {"this_property": ["Our DFT code, r²SCAN single point (12 atoms, 75 k-points): 7 s on 4 vCPUs (AMD EPYC).", "Our DFT code, HSE06 single point with band energies (12 atoms, 32 k-points, bands at 2 k-points): 26 s on 16 vCPUs (AMD EPYC).", "Our DFT code, r²SCAN single point with band energies (12 atoms, 128 k-points, bands at 4 k-points): 8 s on 4 vCPUs (AMD EPYC).", "Our DFT code, r²SCAN DFPT Γ-point phonons, permittivity and Born charges with their ground state (12 atoms, 75 k-points, further k-points of its own for the field's response): 24 s on 16 vCPUs (AMD EPYC).", "pydefect, finite-size charge corrections, 21 runs: 2 to 3 s each on 4 vCPUs (AMD EPYC), summing to 54 s.", "Its runs, timed or not, include those on the perfect crystal, and the semilocal search for the defect's structures."]}}